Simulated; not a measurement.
{"formula": "NaErS2", "space_group": "R-3m", "property": "point defect", "of": {"defect": "Ho on Na's site"}, "method": {"name": "HSE06 supercell at one k-point, with the atoms held where r²SCAN left them after a search in PBEsol, and corrected for its size, with the 4f electrons of Ho held in the core, as many as Ho³⁺ has", "program": "VASP 6.6.1, with our DFT code for the band gap and the permittivities, and pydefect 0.10.1 for the correction", "known_error": "This sort of defect wasn't checked systematically, but donors' levels deeper than 0.1 eV were 0.3 eV from measured ones on average, and anion vacancies' 0.5 eV; any level at which the 4f shell of Ho gains or loses an electron is missing, and so is any charge that needs one."}, "notes": ["Charges from +2 to 0 were calculated, in a supercell of 48 atoms whose images lie 10.5 Å apart. There, at one mean-value k-point, away from Γ, VASP relaxed nine defect structures with PBEsol, and then, with r²SCAN, the best at each charge that the defect held. A relaxation stops, often at its first step in the second functional, once it is predicted to gain under 4 meV more in the first or 8 meV in the second, and that gain is counted. One that runs out of steps may have up to 50 meV left. The size correction (after Kumagai and Oba) uses a static permittivity of 8.4 to 14.3 by axis.", "The 4f electrons of Ho are held in the core, so any band edge, level or trapping that they would bring is left out.", "Only the nearest neighbours are listed, so longer bonds may be left out.", "The remaining notes are on the crystal's structure and ground state.", "Er is calculated as trivalent, with its 4f electrons held in the core, so their moment and levels are left out. Its PAW file is pslibrary's, regenerated with an added f projector that was set by agreement with VASP.", "The gap in r²SCAN is usually too narrow, but the 4f levels that are left out, above all Pr's and Tb's, can really lie inside a wide gap, and make the real one narrower still."], "caution": "Some of these results are doubtful; see the notes after them.", "values": {"host_band_gap_eV": 3.25, "stable_charges": [2, 1, 0], "further_charges_may_be_stable": true, "transition_levels": [{"charges": "+2/+1", "above_valence_band_eV": null, "below_conduction_band_eV": null}, {"charges": "+1/0", "above_valence_band_eV": null, "below_conduction_band_eV": null}]}, "structure": {"cell": {"a": 3.931, "c": 19.821}, "sites": [["Na", "3a", 0, 0, 0], ["Er", "3b", 0, 0, 0.5], ["S", "6c", 0, 0, 0.2421]], "relaxed_in": "r²SCAN", "starting_structure": "a measured one from the Crystallography Open Database"}, "ground_state": {"method": "r²SCAN", "program": "our DFT code", "energy_above_hull_meV_per_atom": 0, "magnetic_order_without_4f_moments": "none"}, "notes_on_the_results": {"notes": ["VASP then ran HSE06 on two of the defect's structures and on the perfect cell, with the atoms held. Those are the states that were stable in r²SCAN or might become so, and the hybrid hasn't tested any other charge. The valence-band top is the perfect cell's highest level, moved by r²SCAN's step from its k-point to the true top, and the gap of 3.3 eV is HSE06's by our DFT code. The 4f electrons of Er are held in the core, so any band edge, level or trapping that they would bring is left out.", "A carrier is widely spread in the hybrid. In so small a cell its exchange with itself and the size correction then make its level too deep, so that isn't settled.", "As the Fermi level rises through the gap, the defect's charge goes from +2 to +1, then 0. (+2/+1) isn't settled, and came out 2.81 eV above the valence-band top and 0.44 eV below the conduction-band bottom. (+1/0) isn't settled: at a charge of 0, a further electron may well be held like the one before it, but this method can't show by how much. It isn't known whether the defect can turn negative.", "Counting from the valence-band top, the study from r²SCAN's energies, in the same gap, has (+2/+1) shallow, about 0.2 eV from the conduction-band bottom by a hydrogen-like model; (+1/0) shallow, about 0.05 eV from the conduction-band bottom by a hydrogen-like model.", "At a charge of +2, it has 6 S at 2.78 Å, where Na had 6 S at 2.90 Å. At a charge of +1, with one unpaired electron and 63% of the atoms' spin on one Ho and six Er, it has 6 S at 2.76 Å, where Na had 6 S at 2.90 Å.", "At a charge of +1 a carrier has a wide orbital, which in so small a cell gains up to 0.12 eV too much by exchange with itself, so it may be bound that much less.", "HSE06 often makes so wide a gap too narrow, by a few tenths of an eV or, in the widest, by over 2 eV, so levels may lie further from one edge or both than is given, and one just inside the true gap may be missed.", "The remaining notes are on the crystal's structure and ground state.", "Learned potentials relaxed some other structures of this formula and put them higher, and DFT didn't calculate them, so one may still be lower."]}, "run_times": {"this_property": ["Our DFT code, r²SCAN single point (4 atoms, 108 k-points): 6 s on 4 vCPUs (Intel Xeon).", "Our DFT code, HSE06 single point with band energies (4 atoms, 108 k-points, bands at 1 k-point): 15 s on 16 vCPUs (Intel Xeon).", "Our DFT code, r²SCAN single point with band energies (4 atoms, 256 k-points, bands at 4 k-points): 7 s on 4 vCPUs (Intel Xeon).", "Our DFT code, r²SCAN DFPT Γ-point phonons, permittivity and Born charges with their ground state (4 atoms, 108 k-points, 256-point k-mesh for the field's response in a reduced basis, 400-point k-mesh for the sum of the electric susceptibility): 86 s on 4 vCPUs (AMD EPYC).", "pydefect, finite-size charge corrections, 8 runs: 2 to 3 s each on 4 vCPUs (AMD EPYC), summing to 20 s.", "Its runs, timed or not, include those on the perfect crystal, and the semilocal search for the defect's structures."]}}